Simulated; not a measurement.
{"series": "β-Hydride elimination from X in SX2, in the gas", "what_changes": "the ligand X", "about": "These values are gathered from the members' own records, and the series may have further members that aren't given here. A pair of members is compared in the methods that have both. The methods disagree on it if two put it in opposite orders, each by more than any stated margin, and it's otherwise too close to tell if one is within that margin. Signs are counted likewise. A percentage is null where the mean size is within the margin. Agreement between methods doesn't show that they're right.", "quantities": [{"quantity": "the reaction's enthalpy at 298 K, in kJ/mol", "methods_and_checks": ["Single points, in Gaussian bases, on PBE0-D3(BJ) structures, with shared vibrational and spin–orbit terms. CCSD(T) is in a triple-zeta basis, with MP2's correction to quadruple zeta. A member may never have been made. The check that follows covers only the members that are marked as within it. On 16 measured enthalpies of reductive elimination (of H2, CH4, SiH4 or a halogen, mostly from groups 13 and 14), ωB97M-V is off by a mean of 11 kJ/mol (3.7%), and passes the marks that were set beforehand."], "members": [{"member": "SEt2 (X = Et)", "ωB97M-V": 92.0, "PBE0-D3(BJ)": 106.6, "r²SCAN-D4": 97.9, "ωB97M(2)": 93.5, "CCSD(T)": 88.1}, {"member": "S(NMe2)2 (X = NMe2, dimethylamido)", "ωB97M-V": 60.6, "PBE0-D3(BJ)": 73.9, "r²SCAN-D4": 65.7, "ωB97M(2)": 60.7, "CCSD(T)": 53.8}, {"member": "S(NEtMe)2 (X = NEtMe, ethylmethylamido)", "ωB97M-V": 38.0, "PBE0-D3(BJ)": 48.2, "r²SCAN-D4": 39.0, "ωB97M(2)": 38.6, "CCSD(T)": 34.0}, {"member": "S(NEt2)2 (X = NEt2, diethylamido)", "note": "ωB97M-V's barrier is 27 kJ/mol above CCSD(T)'s 222 (both electronic), so the main value is unsure.", "ωB97M-V": 36.2, "PBE0-D3(BJ)": 44.7, "r²SCAN-D4": 35.3, "ωB97M(2)": 35.5, "CCSD(T)": 31.5}, {"member": "S(OMe)2 (X = OMe, methoxo)", "note": "In ωB97M-V, the saddle is a mixture of spins (⟨S²⟩ is 0.32, against 0.00 for a pure singlet), and its energy isn't corrected for that.", "ωB97M-V": 41.5, "PBE0-D3(BJ)": 49.2, "r²SCAN-D4": 49.1, "ωB97M(2)": 40.1, "CCSD(T)": 35.0}, {"member": "S(OEt)2 (X = OEt, ethoxo)", "ωB97M-V": 17.6, "PBE0-D3(BJ)": 22.5, "r²SCAN-D4": 21.1, "ωB97M(2)": 17.9, "CCSD(T)": 15.0}, {"member": "S(OiPr)2 (X = OiPr, isopropoxo)", "ωB97M-V": 5.5, "PBE0-D3(BJ)": 8.2, "r²SCAN-D4": 6.4, "ωB97M(2)": 6.8, "CCSD(T)": 5.0}], "agreement": {"margin": 4.0, "all methods": {"on_each_member's_sign": {"agree": 7, "disagree": 0}, "on_each_pair's_order": {"agree": 18, "disagree": 0, "too_close_to_tell": 3}}, "PBE0-D3(BJ) against ωB97M-V": {"on_each_member's_sign": {"agree": 7, "disagree": 0}, "on_each_pair's_order": {"agree": 19, "disagree": 0, "too_close_to_tell": 2}, "mean_difference": 8.84, "mean_absolute_difference_as_percent_of_the_mean_size": 21.2, "mean_absolute_difference_in_changes_between_members_as_percent_of_their_mean_size": 15.7}, "r²SCAN-D4 against ωB97M-V": {"on_each_member's_sign": {"agree": 7, "disagree": 0}, "on_each_pair's_order": {"agree": 19, "disagree": 0, "too_close_to_tell": 2}, "mean_difference": 3.3, "mean_absolute_difference_as_percent_of_the_mean_size": 8.5, "mean_absolute_difference_in_changes_between_members_as_percent_of_their_mean_size": 11.3}, "ωB97M(2) against ωB97M-V": {"on_each_member's_sign": {"agree": 7, "disagree": 0}, "on_each_pair's_order": {"agree": 19, "disagree": 0, "too_close_to_tell": 2}, "mean_difference": 0.243, "mean_absolute_difference_as_percent_of_the_mean_size": 2.0, "mean_absolute_difference_in_changes_between_members_as_percent_of_their_mean_size": 3.8}, "CCSD(T) against ωB97M-V": {"on_each_member's_sign": {"agree": 7, "disagree": 0}, "on_each_pair's_order": {"agree": 18, "disagree": 0, "too_close_to_tell": 3}, "mean_difference": -4.14, "mean_absolute_difference_as_percent_of_the_mean_size": 10.0, "mean_absolute_difference_in_changes_between_members_as_percent_of_their_mean_size": 7.8}}}, {"quantity": "the saddle point's enthalpy over the separate reactants at 298 K, in kJ/mol", "methods_and_checks": ["Single points, in Gaussian bases, on PBE0-D3(BJ) structures, with shared vibrational and spin–orbit terms. CCSD(T) is in a triple-zeta basis, with MP2's correction to quadruple zeta. A member may never have been made. The check that follows covers only the members that are marked as within it. A check on 9 measured activation energies (of β-hydride elimination from alkyls of B, Al and Ga, and of the decay of SiH4, Si2H6 and GeH4) missed its marks, as only 5 gave a saddle in PBE0. With ωB97M-V added for such saddles, 9 of the same cases give one, and ωB97M-V is off by a mean of 10 kJ/mol (6.3%), and most on Si2H6, whose saddle lies under its products. Its changes between like molecules are 83% off, and too few are clear for a verdict."], "members": [{"member": "SEt2 (X = Et)", "ωB97M-V": 286.6, "PBE0-D3(BJ)": 269.9, "r²SCAN-D4": 250.2, "ωB97M(2)": 286.6, "CCSD(T)": 274.5}, {"member": "S(NEtMe)2 (X = NEtMe, ethylmethylamido)", "ωB97M-V": 383.1, "PBE0-D3(BJ)": 365.9, "r²SCAN-D4": 351.9, "ωB97M(2)": 380.8, "CCSD(T)": 379.5}, {"member": "S(NEt2)2 (X = NEt2, diethylamido)", "note": "ωB97M-V's barrier is 27 kJ/mol above CCSD(T)'s 222 (both electronic), so the main value is unsure.", "ωB97M-V": 231.2, "PBE0-D3(BJ)": 201.1, "r²SCAN-D4": 169.4, "ωB97M(2)": 217.8, "CCSD(T)": 204.3}, {"member": "S(OMe)2 (X = OMe, methoxo)", "note": "In ωB97M-V, the saddle is a mixture of spins (⟨S²⟩ is 0.32, against 0.00 for a pure singlet), and its energy isn't corrected for that.", "ωB97M-V": 345.7, "PBE0-D3(BJ)": 314.9, "r²SCAN-D4": 294.0, "ωB97M(2)": 343.6, "CCSD(T)": 324.0}, {"member": "S(OEt)2 (X = OEt, ethoxo)", "ωB97M-V": 228.3, "PBE0-D3(BJ)": 202.6, "r²SCAN-D4": 181.8, "ωB97M(2)": 220.7, "CCSD(T)": 216.5}, {"member": "S(OiPr)2 (X = OiPr, isopropoxo)", "ωB97M-V": 227.2, "PBE0-D3(BJ)": 201.2, "r²SCAN-D4": 179.5, "ωB97M(2)": 217.3, "CCSD(T)": 213.7}], "agreement": {"margin": 4.0, "all methods": {"on_each_member's_sign": {"agree": 6, "disagree": 0}, "on_each_pair's_order": {"agree": 12, "disagree": 0, "too_close_to_tell": 3}}, "PBE0-D3(BJ) against ωB97M-V": {"on_each_member's_sign": {"agree": 6, "disagree": 0}, "on_each_pair's_order": {"agree": 12, "disagree": 0, "too_close_to_tell": 3}, "mean_difference": -24.4, "mean_absolute_difference_as_percent_of_the_mean_size": 8.6, "mean_absolute_difference_in_changes_between_members_as_percent_of_their_mean_size": 9.2}, "r²SCAN-D4 against ωB97M-V": {"on_each_member's_sign": {"agree": 6, "disagree": 0}, "on_each_pair's_order": {"agree": 12, "disagree": 0, "too_close_to_tell": 3}, "mean_difference": -45.9, "mean_absolute_difference_as_percent_of_the_mean_size": 16.2, "mean_absolute_difference_in_changes_between_members_as_percent_of_their_mean_size": 16.9}, "ωB97M(2) against ωB97M-V": {"on_each_member's_sign": {"agree": 6, "disagree": 0}, "on_each_pair's_order": {"agree": 12, "disagree": 0, "too_close_to_tell": 3}, "mean_difference": -5.88, "mean_absolute_difference_as_percent_of_the_mean_size": 2.1, "mean_absolute_difference_in_changes_between_members_as_percent_of_their_mean_size": 8.1}, "CCSD(T) against ωB97M-V": {"on_each_member's_sign": {"agree": 6, "disagree": 0}, "on_each_pair's_order": {"agree": 12, "disagree": 0, "too_close_to_tell": 3}, "mean_difference": -14.9, "mean_absolute_difference_as_percent_of_the_mean_size": 5.3, "mean_absolute_difference_in_changes_between_members_as_percent_of_their_mean_size": 12.4}}}]}